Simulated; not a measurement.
{"formula": "Cs3InP2", "space_group": "P-1", "property": "surface energy and band edges", "of": {"face": "(0 0 1)", "terminations": ["Cs, with Cs at 0.16 Å and Cs at 0.26 Å beneath it as cut", "Cs, with Cs at 0.31 Å and P at 1.16 Å beneath it as cut"]}, "method": {"name": "r²SCAN+rVV10 on a slab, with HSE06 for the band edges that are marked so", "program": "dft", "known_error": "In our tests on ten faces, ionisation energies were on average 0.4 eV off in HSE06 and 0.8 in r²SCAN, and up to 1.1 and 1.7 too low (MgO), and seven faces' affinities 0.3 and 0.4 eV off on average, and up to 0.9 and 1.2; the surface energy is untested."}, "notes": ["The band edges are the crystal's own, and leave out the face's states in the gap, which either side may hold.", "The cut breaks 10.4 Cs–P (3.45 to 3.98 Å) bonds per nm², besides 1.7 Cs–P (4.26 to 4.27 Å) contacts, for the two new faces together.", "The slab's two sides differ, so its energy and stress are their means, and any pair of numbers is in the order of the terminations.", "The slab is bare and stoichiometric. A learned potential (PET-OMat) chose its cut and starting positions, from which r²SCAN+rVV10 relaxed it, with its middle held. A reconstruction may have been missed."], "caution": "Some of these results are doubtful; see the notes after them.", "structure": {"cell": {"a": 9.591, "b": 12.799, "c": 15.792, "alpha": 81.33, "beta": 81.81, "gamma": 70.79}, "sites": [["Cs", "2i", 0.0179, 0.1354, 0.4597], ["Cs", "2i", 0.0368, 0.1495, 0.9099], ["Cs", "2i", 0.0816, 0.5172, 0.1914], ["Cs", "2i", 0.1, 0.168, 0.1848], ["Cs", "2i", 0.2404, 0.2758, 0.6441], ["Cs", "2i", 0.2532, 0.8331, 0.265], ["Cs", "2i", 0.2674, 0.8165, 0.885], ["Cs", "2i", 0.2892, 0.5449, 0.7551], ["Cs", "2i", 0.3531, 0.2649, 0.3257], ["Cs", "2i", 0.3878, 0.6662, 0.5178], ["Cs", "2i", 0.4256, 0.5996, 0.0852], ["Cs", "2i", 0.4584, 0.0156, 0.7985], ["In", "2i", 0.1385, 0.5257, 0.4375], ["In", "2i", 0.1679, 0.3958, 0.9874], ["In", "2i", 0.3621, 0.9891, 0.5734], ["In", "2i", 0.4199, 0.1459, 0.9906], ["P", "2i", 0.037, 0.5797, 0.588], ["P", "2i", 0.103, 0.613, 0.9618], ["P", "2i", 0.1523, 0.9892, 0.6806], ["P", "2i", 0.3061, 0.2837, 0.8573], ["P", "2i", 0.3041, 0.9788, 0.0396], ["P", "2i", 0.3499, 0.5448, 0.3398], ["P", "2i", 0.3643, 0.2956, 0.0994], ["P", "2i", 0.4053, 0.9521, 0.417]], "relaxed_in": "r²SCAN+rVV10", "starting_structure": "a calculated one from the Materials Project", "slab": {"atoms": 96, "thickness_A": 31.1, "surface_cell": {"a": 9.59, "b": 12.8, "gamma": 70.8}}}, "values": {"mean_surface_energy_J_per_m2": 0.28, "ionisation_energy_eV": [1.88, 1.94], "electron_affinity_eV": [0.8, 0.87], "ionisation_energy_hse06_eV": [2.03, 2.11], "electron_affinity_hse06_eV": [0.64, 0.73], "empty_surface_states_below_conduction_bottom_eV": 0.23, "mean_tensile_surface_stress_averaged_over_directions_N_per_m": 0.4, "outer_atoms_move_out_from_slab_middle_A": [{"Cs": 0.14}, {"Cs": -0.19}]}, "ground_state": {"method": "r²SCAN+rVV10", "program": "dft", "energy_above_hull_meV_per_atom": 0, "magnetic_order": "none"}, "notes_on_the_results": {"notes": ["Relaxing moves Cs atoms by up to 1.3 Å, so the values are of a face that has rearranged, and may no longer end as it was cut.", "The lowest of the face's empty states lies only 1.03 eV under the lower of the two vacuum levels. If it's on that side, it may reach well outside the face.", "Another cut of this face, which the learned potential puts about as low or lower, wasn't calculated to the end or failed a check.", "The remaining notes are on the crystal's structure and ground state.", "At its size, the gap in r²SCAN+rVV10 is typically 20 to 40% too narrow, by our tests, and can be under half the real one."]}, "run_times": {"this_property": ["The learned potential PET-OMat, first guess at the structure, which DFT may not use (48 atoms): 16 s on 4 vCPUs (AMD EPYC).", "The learned potential PET-OMat, screening and relaxations of candidate slabs, 3 runs (at most 128 atoms): from 2.9 min (1 face) to 17 min (15 faces) on 16 vCPUs, summing to 23 min.", "r²SCAN+rVV10 relaxation in a fixed cell, 6 runs (cell with vacuum): from 79 s (96 atoms, 2 k-points, 9 steps) to 9.3 min (96 atoms, 4 k-points, 15 steps) on 16 vCPUs, summing to 24 min.", "r²SCAN+rVV10 single point, 16 runs: from 18 s (48 atoms, 4 k-points, cell with vacuum) to 9.2 min (192 atoms, 4 k-points, cell with vacuum) on 16 vCPUs, summing to 37 min.", "r²SCAN+rVV10 single point (192 atoms, 15 k-points, cell with vacuum): 15 min on 32 vCPUs (Intel Xeon).", "r²SCAN+rVV10 single point with band energies, 4 runs: from 8 s (48 atoms, 6 k-points, bands at 1 k-point) to 12 min (144 atoms, 6 k-points, bands at 14 k-points, cell with vacuum) on 16 vCPUs, summing to 15 min.", "HSE06 single point with band energies (48 atoms, 4 k-points, bands at 4 k-points): 84 s on 32 vCPUs (Intel Xeon).", "HSE06 single point, 2 runs (4 k-points, cell with vacuum): 1.9 min (48 atoms) and 19 min (96 atoms) on 16 vCPUs.", "Together these used 41 vCPU-hours.", "These runs were for 5 cuts of its faces together."]}}